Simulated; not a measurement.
{"formula": "C11H14ClNO2", "space_group": "P2_1", "property": "Bader charges", "method": {"name": "r²SCAN+rVV10, with Bader's analysis of the density", "program": "our DFT code", "known_error": "In our tests on over 100 crystals, our DFT code's and VASP's mean charges of an element differed by 0.01 e in the median, and by about 0.3 e at most, in perchlorates, where our DFT code's match a calculation with all the electrons."}, "notes": ["Sites are numbered by element in the order of the structure's list, and are given only where an element's atoms differ by 0.05 e or more.", "A Bader charge is not an oxidation state: in a salt it's usually smaller, and in an alloy it also counts how the atoms share the space.", "Our own script averages the atoms' charges, and gives any maximum of the density on a bond between two like atoms of a non-metal or metalloid to those atoms.", "The remaining notes are on the crystal's structure and ground state.", "In a crystal of molecules, the gap in r²SCAN+rVV10 was typically 35 to 45% narrower than by G₀W₀ in our tests."], "structure": {"cell": {"a": 10.628, "b": 4.684, "c": 11.381, "beta": 109.92}, "sites": [["C", "2a", 0.0063, 0, 0.3238], ["C", "2a", 0.1068, 0.3619, 0.7788], ["C", "2a", 0.133, 0.4396, 0.9031], ["C", "2a", 0.1354, 0.8248, 0.3536], ["C", "2a", 0.1788, 0.7757, 0.2402], ["C", "2a", 0.1832, 0.1458, 0.752], ["C", "2a", 0.2324, 0.3041, 0.9993], ["C", "2a", 0.2492, 0.9748, 0.4531], ["C", "2a", 0.2826, 0.0069, 0.847], ["C", "2a", 0.3059, 0.0879, 0.9699], ["C", "2a", 0.4565, 0.9202, 0.6272], ["H", "2a", -0.0035, 0.2115, 0.4729], ["H", "2a", 0.0242, 0.2139, 0.2937], ["H", "2a", 0.0762, 0.6112, 0.9255], ["H", "2a", 0.1036, 0.6522, 0.1687], ["H", "2a", 0.1191, 0.6172, 0.3897], ["H", "2a", 0.1658, 0.0846, 0.6559], ["H", "2a", 0.1933, 0.9782, 0.1989], ["H", "2a", 0.2546, 0.3693, 0.0954], ["H", "2a", 0.2729, 0.6579, 0.2681], ["H", "2a", 0.3182, 0.5916, 0.5314], ["H", "2a", 0.3411, 0.837, 0.8266], ["H", "2a", 0.4348, 0.1003, 0.6781], ["H", "2a", 0.476, 0.4927, 0.4207], ["H", "2a", 0.4938, 0.2537, 0.3066], ["O", "2a", 0.0282, 0.5222, 0.5654], ["O", "2a", 0.265, 0.2364, 0.4506], ["N", "2a", 0.3337, 0.8064, 0.5392], ["Cl", "2a", 0.4317, 0.9183, 0.089]], "relaxed_in": "r²SCAN+rVV10", "starting_structure": "a measured one from the Crystallography Open Database"}, "values": {"mean_charges_e": {"C": 0.22, "H": 0.12, "O": -1.23, "N": -1.32, "Cl": -0.26}, "charges_of_unlike_sites_e": {"C1": 0.53, "C2": -0.01, "C3": -0.03, "C4": 0.03, "C5": -0.02, "C6": -0.04, "C7": 0.01, "C8": 1.51, "C9": 0.01, "C10": 0.04, "C11": 0.35, "H1": 0.64, "H2": 0.04, "H3": 0.05, "H4": 0.01, "H5": 0.06, "H6": 0.07, "H7": 0.01, "H8": 0.07, "H9": 0.02, "H10": 0.5, "H11": 0.08, "H12": 0.04, "H13": 0.05, "H14": 0.05, "O1": -1.19, "O2": -1.27}, "mean_basin_volumes_Å3": {"C": 9.2, "H": 6.1, "O": 16.0, "N": 14.1, "Cl": 29.8}}, "ground_state": {"method": "r²SCAN+rVV10", "program": "our DFT code", "energy_above_hull_meV_per_atom": 189, "magnetic_order": "none"}, "run_times": {"this_property": ["Our DFT code, r²SCAN+rVV10 single point with Bader charges (58 atoms, 72 k-points): 41 s on 16 vCPUs (AMD EPYC)."]}}